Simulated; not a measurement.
{"formula": "Cu3PO4", "space_group": "I-42m", "property": "band gap", "method": {"name": "HSE06, without phonons or spin–orbit coupling, but for the values that name the coupling", "program": "dft", "known_error": "In our tests on 80 compounds of Cu or Ag, HSE06 missed the measured gap by 0.35 eV on average, and was usually too narrow."}, "notes": ["HSE06's band edges were sought on its k-mesh, at points where the ground state's bands lie at or near their edges, and where its own levels pointed to a narrower gap. So a place that symmetry doesn't fix is usually taken from those bands, and is only rough.", "The change that spin–orbit coupling makes to the gap is from HSE06 made self-consistent with it.", "Coordinates of k are in the reciprocal axes of the conventional cell.", "The remaining notes are on the crystal's structure and ground state.", "r²SCAN binds monovalent Cu in oxides too weakly against divalent Cu and the metal, by about 0.1 eV for each Cu atom in our test against measurement. So it makes Cu₂O unstable against CuO and Cu, though the real one is stable.", "r²SCAN puts Cu's and Ag's filled d levels too high, so such a compound's gap is typically 0.8 to 1.5 eV too narrow, and can close."], "caution": "The crystal's structure or ground state is in some doubt; see the notes after the results.", "values": {"band_gap_eV": 1.29, "gap_type": "indirect", "valence_top_at": "near k = (0.54, 0, 0)", "conduction_bottom_at": "Γ", "least_direct_gap_eV": 1.66, "least_direct_gap_at": "Γ", "band_gap_with_spin_orbit_eV": 1.26, "least_direct_gap_with_spin_orbit_eV": 1.58}, "structure": {"cell": {"a": 4.467, "c": 8.938}, "sites": [["Cu", "2a", 0, 0, 0], ["Cu", "4d", 0, 0.5, 0.25], ["P", "2b", 0, 0, 0.5], ["O", "8i", 0.3002, 0.3002, 0.1001]], "relaxed_in": "r²SCAN", "starting_structure": "a guess, made by putting other elements into a known structure and scaling its cell"}, "ground_state": {"method": "r²SCAN", "program": "dft", "energy_above_hull_meV_per_atom": 169, "band_gap_eV": 0.0, "magnetic_order": "none"}, "notes_on_the_results": {"notes": ["The structure was relaxed as a metal's, since r²SCAN leaves it no gap.", "The remaining notes are on the crystal's structure and ground state.", "The crystal's relaxation moved far from the starting structure."]}, "run_times": {"this_property": ["HSE06 single point with band energies (8 atoms, 6×6×6 k-mesh, bands at 2 k-points): 25 s on 16 vCPUs (AMD EPYC).", "r²SCAN+SOC single point with band energies (8 atoms, 288 k-points, with a search for the band edges over many further k-points): 11 s on 16 vCPUs (AMD EPYC).", "HSE06+SOC single point with band energies (8 atoms, 6×6×6 k-mesh, bands at 2 k-points): 3.6 min on 16 vCPUs (AMD EPYC).", "Together these used 67 vCPU-minutes."]}}